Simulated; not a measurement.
{"formula": "FeGeSe", "space_group": "P2_1/c", "property": "spin–orbit splittings at the band edges", "method": {"name": "r²SCAN with spin–orbit coupling", "program": "dft", "known_error": "In our tests on 11 semiconductors with no atom heavier than tellurium, r²SCAN's split-off energies were typically 5% under the measured ones (in Carrier and Wei, arXiv:cond-mat/0403409), while its gaps are usually too narrow, and its spin splittings have had only one test against measurement (Sakano et al., arXiv:1205.3005)."}, "notes": ["The bands, and so the gap, were made self-consistent with spin–orbit coupling, with no atom moved.", "The crystal has an inversion, which with time reversal keeps every level twofold, so no band's spins are split.", "Coordinates of k are in the reciprocal axes of the conventional cell."], "structure": {"cell": {"a": 5.797, "b": 6.03, "c": 6.027, "beta": 118.43}, "sites": [["Fe", "4e", 0.2403, 0.005, 0.4981], ["Ge", "4e", 0.3467, 0.6571, 0.6946], ["Se", "4e", 0.1599, 0.1252, 0.8251]], "relaxed_in": "r²SCAN", "starting_structure": "a calculated one from the Alexandria database"}, "values": {"r²SCAN_gap_without_the_coupling_eV": 0.52, "r²SCAN_gap_with_the_coupling_eV": 0.51, "valence_top_at": "near k = (0.31, 0.39, −0.11)", "conduction_bottom_at": "near k = (0.53, 0.01, −0.26)", "valence_spin_splitting_meV": 0, "valence_spin_splitting_coefficient_α_eV_Å": 0, "conduction_spin_splitting_meV": 0, "conduction_spin_splitting_coefficient_α_eV_Å": 0}, "ground_state": {"method": "r²SCAN", "program": "dft", "energy_above_hull_meV_per_atom": 215, "magnetic_order": "none"}, "notes_on_the_results": {"notes": ["Without the coupling, neither edge is a threefold level that lies clear of the other bands, so no split-off energy is given.", "The remaining notes are on the crystal's structure and ground state.", "At its size, the gap in r²SCAN is typically 20 to 40% too narrow, by our tests, and can be under half the real one."]}, "run_times": {"this_property": ["r²SCAN+SOC single point with band energies (12 atoms, 96 k-points, with a search for the band edges over many further k-points): 25 s on 16 vCPUs (AMD EPYC)."]}}